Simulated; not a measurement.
{"formula": "Ba3Mo2O7", "space_group": "I4/mmm", "property": "surface energy and band edges", "of": {"face": "(0 0 1)", "termination": "O, with Ba at 0.14 Å beneath it as cut"}, "method": {"name": "r²SCAN+U (U = 2.7 eV on Mo) on a slab, with HSE06 for the band edges that are marked so", "program": "dft", "known_error": "Magnets with a gap are untested, and on ten faces of other crystals ionisation energies were on average 0.8 eV too low in r²SCAN and 0.4 eV off in HSE06, and up to 1.7 and 1.1 too low. No slab in those tests had a U."}, "notes": ["Those differ slightly, which adds to the error of any difference between the runs, and can by itself fail a check.", "The slab was started in the crystal's magnetic order, and no other was tried at the face.", "The moments are sizes, for each element's outermost atoms, however deep those lie. Each is within a sphere whose radius is about 0.4 of its atom's shortest bond, so a change in that bond at the face changes the value by that alone.", "The cut breaks 11.7 Ba–O (2.71 Å) bonds per nm², for the two new faces together.", "In the slab's middle, the orbitals that have a U started from the crystal's own filling. Near its faces they went on from a thinner slab's, which had started from that too. The free atoms were slightly shaken. The outer ions' other fillings weren't searched, and one may lie lower.", "The slab is bare and stoichiometric. A learned potential (PET-OMat) chose its cut and starting positions, from which r²SCAN+U relaxed it, with its middle held. A reconstruction may have been missed.", "The remaining notes are on the crystal's structure and ground state.", "The gap in r²SCAN+U may be too narrow, but a U on Mo or W can also open a gap in a crystal that is really a metal.", "r²SCAN+U can choose the wrong magnetic order, or give one to a crystal that really has none."], "caution": "Some of these results are doubtful; see the notes after them.", "values": {"surface_energy_J_per_m2": null, "ionisation_energy_eV": 1.88, "electron_affinity_eV": 1.22, "ionisation_energy_hse06_eV": 1.87, "electron_affinity_hse06_eV": 0.39, "gap_at_face_eV": 0.66, "tensile_surface_stress_averaged_over_directions_N_per_m": 1.1, "outer_atoms_move_out_from_slab_middle_A": {"O": -0.02}, "moment_within_spheres_of_topmost_atoms_μB": {"Mo": 1.04}, "their_moment_within_spheres_in_the_crystal_μB": {"Mo": 1.06}}, "structure": {"cell": {"a": 4.136, "c": 21.061}, "sites": [["Ba", "2a", 0, 0, 0], ["Ba", "4e", 0, 0, 0.1825], ["Mo", "4e", 0, 0, 0.4058], ["O", "2b", 0, 0, 0.5], ["O", "4e", 0, 0, 0.311], ["O", "8g", 0, 0.5, 0.0945]], "relaxed_in": "r²SCAN+U (U = 2.7 eV on Mo)", "starting_structure": "a calculated one, made by putting other elements into a structure from the Materials Project or the Crystallography Open Database and relaxing it with the learned potential PET-OMat", "slab": {"atoms": 48, "thickness_A": 21.1, "surface_cell": {"a": 5.85, "b": 5.85, "gamma": 90.0}}}, "ground_state": {"method": "r²SCAN+U", "program": "dft", "energy_above_hull_meV_per_atom": 20, "magnetic_order": "antiferromagnetic", "kind_of_order_is_decided_in_this_method": false}, "notes_on_the_results": {"notes": ["Shaken and relaxed in DFT, the crystal would itself distort in this face's cell. That may have lowered the surface energy by up to 0.09 J/m², so it isn't given as a value. The slab's free planes may have distorted too, so its other values are less sure.", "In HSE06 the crystal and the slab may have their open shells in different states, so its band edges are less sure.", "The remaining notes are on the crystal's structure and ground state.", "The crystal lies 20 meV per atom above another structure of this formula, one built by analogy in space group I4/mmm too, with much the same sites.", "The magnetic order is undecided, since a last start reached a state below the one that is given, and no other orders were tried there.", "Against the structure on which the magnetic orders were first compared, the lowest one's relaxation strains the crystal by up to 2.8% and shifts atoms by up to 0.06 Å.", "Relaxed from bonds that are long and short in turn from ion to ion, which the starting structure's symmetry forbids, the crystal reaches a state with opposed spins that lies 44 meV per Mo below the state that is given, with a gap of about 0.8 eV. That shifts atoms by up to 0.06 Å, and the gain includes any tilts or other moves that come with it. So it would distort, and the values are the undistorted crystal's."]}, "run_times": {"this_property": ["The learned potential PET-OMat, first guess at the structure, which DFT may not use (24 atoms): 12 s on 4 vCPUs (AMD EPYC).", "The learned potential PET-OMat, screening and relaxations of candidate slabs, 5 runs: from 10 s (at most 96 atoms) to 4.0 min (at most 96 atoms, 9 faces) on 16 vCPUs, summing to 9.7 min.", "r²SCAN+U relaxation in a fixed cell, 2 runs (16 k-points, spin-polarised, cell with vacuum): 6.5 min (24 atoms, 5 steps) and 34 min (48 atoms, 4 steps) on 16 vCPUs (AMD EPYC).", "r²SCAN+U single point, 10 runs (spin-polarised): from 19 s (24 atoms, 100 k-points) to 9.1 min (144 atoms, 8 k-points, cell with vacuum) on 16 vCPUs (AMD EPYC), summing to 24 min.", "r²SCAN+U single point (192 atoms, 8 k-points, spin-polarised, cell with vacuum): 7.8 min on 32 vCPUs (AMD EPYC).", "r²SCAN+U relaxation in a fixed cell, 5 runs (spin-polarised): from 4.7 min (24 atoms, 96 k-points, 12 steps) to 37 min (120 atoms, 6 k-points, cell with vacuum, 14 steps) on 16 vCPUs (AMD EPYC), summing to 68 min.", "r²SCAN+U relaxation in a fixed cell, 2 runs (6 k-points, spin-polarised, cell with vacuum): 27 min (144 atoms, 11 steps) and 51 min (192 atoms, 7 steps) on 32 vCPUs (AMD EPYC).", "r²SCAN+U single point (48 atoms, 25 k-points, spin-polarised, cell with vacuum): 6.3 min on 16 vCPUs (AMD EPYC).", "r²SCAN+U single point with band energies (48 atoms, 25 k-points, bands at 38 k-points, spin-polarised, cell with vacuum): 12 min on 16 vCPUs (AMD EPYC).", "HSE06 single point with band energies (24 atoms, 20 k-points, bands at 6 k-points, spin-polarised): 45 s on 16 vCPUs (AMD EPYC).", "PBEsol+U single point, 2 runs (24 atoms, 15 k-points, spin-polarised): 9 to 19 s each on 4 vCPUs (AMD EPYC).", "PBEsol+U search for the lowest filling of the orbitals (24 atoms, 15 k-points, spin-polarised, light settings): 3.9 min on 4 vCPUs (AMD EPYC).", "HSE06 single point with band energies (24 atoms, 20 k-points, bands at 6 k-points, spin-polarised): 6.3 min on 16 vCPUs (AMD EPYC).", "r²SCAN+U single point with band energies (24 atoms, 20 k-points, bands at 1 k-point, spin-polarised): 30 s on 4 vCPUs (Intel Xeon).", "r²SCAN+U single point with band energies, 2 runs (spin-polarised): 13 s (24 atoms, 75 k-points, bands at 1 k-point) and 19 min (144 atoms, 8 k-points, bands at 17 k-points, cell with vacuum) on 16 vCPUs (AMD EPYC).", "r²SCAN+U single point with band energies (192 atoms, 8 k-points, bands at 11 k-points, spin-polarised, cell with vacuum): 15 min on 32 vCPUs (AMD EPYC).", "HSE06 single point (24 atoms, 9 k-points, spin-polarised, cell with vacuum): 31 min on 16 vCPUs (AMD EPYC).", "HSE06 single point, out of memory (96 atoms, 4 k-points, spin-polarised, cell with vacuum): 17 s on 16 vCPUs (AMD EPYC).", "HSE06 single point, with its SCF unconverged, 2 runs (120 atoms, 2 k-points, spin-polarised, cell with vacuum): 65 to 93 min each on 32 vCPUs (Intel Xeon).", "Together these used 196 vCPU-hours.", "These runs were for 3 cuts of its faces together."]}}